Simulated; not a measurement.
{"subject": "A step of wet etching: the In–N bond of In(OH)F(H₂O)–NHIn(OH)₂(H₂O), attacked in water by H₂O₂, keeping its O–O bond, with 3 further water molecules", "context": "The cluster is a free molecule that stands for one site of InN, with no lattice to hold it. A metal starts with at most four neighbours here, fewer than it has in many solids, and so may react far more easily than its film. Its levels include its uptake of water, which is taken to be fast, so they aren't like for like with a nonmetal's. It can take up only the case's own few waters, which it shares with any second metal, so it may still have too few. The etchant is met in peroxide baths. Clusters and etchants are crossed systematically, so this needn't be a workable etch, and one step's rate isn't a film's etch rate.", "cluster_smiles": "[OH][In]([OH])(<-[OH2])[NH:2][In:1]([OH])(<-[OH2])[F]", "etchant_smiles": "[OH:3]O", "numbered_atoms": "1 is the centre, 2 leaves it, and 3 or an atom like it attacks. Protons on N, O, S and halogens are free to move, so the names are of the starting forms.", "total_charge": 0, "method": {"search": "A learned potential (OrbMol-v2), with a correction for the solvent that we fitted to DFT, searched at random for the complexes, intermediates and saddles, with protons passing directly or by way of the other molecules. It kept only paths on which the named etchant breaks the named bond, though a water may bind the centre too, and which leave the cluster's other bonds whole. So an attack by another of the molecules, on another bond or on a capping group may be faster. It also left out structures with a further bridge to a metal, which can be much lower. Most of that search ran on a quicker network that we taught to copy the potential, which then refined the lowest. A second search tried more of the waters on each metal, and other ways of sharing them and their protons, at the minima and saddles of the likelier paths, and a third did so again at those that then seemed to decide the barrier. DFT converged those that seemed clearly lower, and ωB97M-V chose among them. B3LYP-D4 binds each of a metal's ligands about 10 kJ/mol more weakly than ωB97M-V. That, and its liking for H₃O⁺, were then allowed for in choosing those forms, the paths and the side wells. All structures are closed shells, so no path by way of radicals, or of the solid's own electrons and holes, was searched.", "structures_and_vibrations": "B3LYP-D4 in PySCF, in a C-PCM continuum of water with SMD's radii (but at least 2 Å for metals), then converged the lowest candidates, followed each saddle downhill to both its ends by relaxations in short steps, and gave the vibrations, by differences of its forces. Its basis is def2-SVP on H to F, and def2-TZVP on heavier atoms without the main groups' f functions, with diffuse functions on N, chalcogens and halogens. Every structure, vibration and energy here is from DFT or beyond. ", "energies": "Final energies are single points by PySCF, in the def2-TZVPD basis with density fitting, in SMD's continuum of water at 25 °C, with SMD18's radii for Br and I and at least 2 Å for each metal. Elements past Kr have def2's scalar-relativistic core potentials, and there is no other relativity, no spin–orbit coupling and no counterpoise correction. The second continuum is C-PCM, with 1.2 times the van der Waals radii (1.32 Å for H, and at least 2.4 Å for metals) and no surface tensions. The values in a vacuum are on the same structures. There most ions with two or more negative charges don't bind their last electrons, which only the basis holds in. CCSD(T) is a composite estimate of its basis limit in a vacuum, with ωB97M-V's solvation energy added: Hartree–Fock in quadruple zeta, MP2's correlation extrapolated from triple and quadruple zeta (both by PySCF), and Psi4's DLPNO-CCSD(T) less its local MP2 in triple zeta, with its normal cut-offs, but for a tight one on pairs and looser ones on triples. The bases are jun-cc-pV(n+d)Z for H, B to F and Al to Cl, cc-pwCVnZ for the d block, and aug-cc-pwCVnZ less its highest diffuse shell for the heavier p block, with core potentials from Cu on. The d block's outer cores and the heavier p block's d shells are correlated, and other cores are frozen. On 14 small reactions of ours, the local approximation was 0.014 eV (0.6% of their mean size) from canonical CCSD(T) on average, and at most 0.04 eV (3%), and bound every complex a little too weakly.", "charges_and_bond_orders": "Charges, Wiberg's bond orders (both in intrinsic atomic orbitals) and frontier levels are ωB97M-V's in SMD. Atoms are numbered by their lines in that point's own structure, and angles are in degrees.", "free_energies": "A free energy adds to each method's energy the zero-point and thermal terms of a rigid rotor and harmonic oscillator, with Grimme's free-rotor entropy for soft modes, at 1 mol/L. Each state is the lowest arrangement that was found for it, with no symmetry number or entropy of conformers, so values are for one bond. Changes of conformer and of hydrogen bonds, the moves of protons away from an intermediate's centre or within the reactants' and products' complexes, and a metal's uptake of water are all taken to be fast.", "barriers_and_rates": "The barrier is the largest rise in free energy along the path, from the separate reactants, their complex, or any intermediate that is reached before that rise's top. B3LYP-D4, with estimated thermal terms, judges which minima off the path are so reached. But where such a minimum seemed deep enough to raise the barrier, and its way in lay within about 30 kJ/mol of that top, ωB97M-V at 25 °C settles it for all methods. Every method's barrier is along the path that is lowest by ωB97M-V, which needn't be its own lowest. Rates are Eyring's, with no tunnelling or recrossing. The continuum is that of pure water at 25 °C at every temperature, which is a rough stand-in for a hot or concentrated bath, and its own entropy is counted in the energy. Bringing molecules together costs a gas's entropy here, so a barrier from the separate reactants probably grows too fast with temperature, by roughly 15 kJ/mol in 100 K, and these rates give no reliable activation energy."}, "known_errors": "These calculations missed their check against measurements, in every method. On 31 measured rates of molecules in water, ωB97M-V's barriers are 13 kJ/mol (17%) off on average, which is over a hundredfold in rate. It orders 49 of 53 clearly different pairs of molecules' rates rightly, but its differences are about as far off as the measured ones are large. Against 19 etch rates of Si, Ge and their compounds, each taken as one site's barrier, it's 27 kJ/mol (30%) off, and orders only 16 of 21 clear pairs rightly, so it doesn't predict selectivities. Its 22 activation energies are 30 kJ/mol (51%) too low on average. No molecule tested an oxidation, fluoride's attack on Si, or any bond of Si or Ge but Si–O, and nothing tested HfO₂, ZrO₂, a low-k film or any III–V compound but AlN. For metals, ωB97M-V's barriers are 15 kJ/mol (29%) too low on average for eight exchanges on dissolved Al and Ga. Against nine etch rates of metals' oxides they are 44 (54%) too low, and order only 8 of 14 clear pairs rightly. In our own tests, three new searches in place of the one, with an earlier and less thorough way of following them up, moved 102 barriers by 4 kJ/mol (6%) on average, 13 of them by over 10, and by at most 26. Converging and vibrating the structures again in a triple-zeta basis on every atom moved 21 smaller cases' barriers by 1.2 kJ/mol (1.4%) on average, and by at most 4. The forces leave out the grid's response. Adding it, on a finer grid, moved 34 structures' free energies by 0.3 kJ/mol on average (0.4% of a typical barrier), and by at most 3.", "separate_reactants": {"about": "The zero of every level is the cluster alone at 1 mol/L, and the etchant together with its waters at 1 mol/L, each in the continuum. The cluster's form has NH₂(In)(In) and OH(In) in place of the named form's NH(In)(In) and OH₂(In), since none was found that is clearly lower by ωB97M-V. Its metal has taken up no more water there, so the other levels include any that it then binds.", "cluster": {"centre": "In6", "centre's_charge": 1.67, "centre's_neighbours": [{"atoms": "In6–N5", "group": "NH₂(In), which leaves", "length_ang": 2.165, "bond_order": 0.48, "charge": -1.01, "hydrogen_bonds_accepted": 0}, {"atoms": "In6–O7", "group": "OH", "length_ang": 2.083, "bond_order": 0.5, "charge": -0.91, "hydrogen_bonds_accepted": 1, "angle_from_the_leaving_atom": 106}, {"atoms": "In6–O8", "group": "OH", "length_ang": 2.049, "bond_order": 0.61, "charge": -0.99, "hydrogen_bonds_accepted": 0, "angle_from_the_leaving_atom": 118}, {"atoms": "In6–F9", "group": "F", "length_ang": 2.049, "bond_order": 0.46, "charge": -0.71, "hydrogen_bonds_accepted": 0, "angle_from_the_leaving_atom": 105}], "highest_filled_eV": -10.74, "lowest_empty_eV": -0.1, "imaginary_modes_counted_as_real_per_cm": ["30i"]}, "etchant_with_its_waters": {"molecules": "H₂O₂ + 3 H₂O", "highest_filled_eV": -10.452}}, "mechanism": "binding first: the metal takes a new group, beside its waters or in place of one, and the bond breaks afterwards", "lowest_path_found": [{"point": "the reactants' complex", "molecules": "In₂H₁₄NO₈F + H₂O₂", "free_energy_at_25_C_kJ_per_mol": {"ωB97M-V": -38.9, "PBE0-D3(BJ)": -25.5, "r²SCAN-D4": -54.2, "LC-ωPBE-D3(BJ)": -27.8, "ωB97M-V in C-PCM": -58.2}, "energy_without_thermal_terms_by_ωB97M-V_kJ_per_mol": -118.3, "centre": "In6", "centre's_charge": 1.57, "centre's_neighbours": [{"atoms": "In6–N5", "group": "NH₂(In), which leaves", "length_ang": 2.178, "bond_order": 0.47, "charge": -1.0, "hydrogen_bonds_accepted": 0}, {"atoms": "In6–O7", "group": "OH₂", "length_ang": 2.275, "bond_order": 0.28, "charge": -0.75, "hydrogen_bonds_accepted": 0, "angle_from_the_leaving_atom": 101}, {"atoms": "In6–O8", "group": "OH", "length_ang": 2.071, "bond_order": 0.57, "charge": -1.0, "hydrogen_bonds_accepted": 0, "angle_from_the_leaving_atom": 166}, {"atoms": "In6–F9", "group": "F", "length_ang": 2.138, "bond_order": 0.35, "charge": -0.68, "hydrogen_bonds_accepted": 1, "angle_from_the_leaving_atom": 89}, {"atoms": "In6–O12", "group": "OH₂", "length_ang": 2.356, "bond_order": 0.23, "charge": -0.72, "hydrogen_bonds_accepted": 0, "angle_from_the_leaving_atom": 86}, {"atoms": "In6–O14", "group": "OH₂", "length_ang": 2.302, "bond_order": 0.26, "charge": -0.77, "hydrogen_bonds_accepted": 0, "angle_from_the_leaving_atom": 83}]}, {"point": "saddle 1", "what": "Between the two ends of its descents, In6–O10 forms.", "unstable_mode_per_cm": "110i", "that_mode_mostly_changes": ["In6–O10"], "free_energy_at_25_C_kJ_per_mol": {"ωB97M-V": -25.1, "PBE0-D3(BJ)": -13.8, "r²SCAN-D4": -38.1, "LC-ωPBE-D3(BJ)": -15.0, "ωB97M-V in C-PCM": -45.1}, "energy_without_thermal_terms_by_ωB97M-V_kJ_per_mol": -101.4, "centre": "In6", "centre's_charge": 1.58, "centre's_neighbours": [{"atoms": "In6–N5", "group": "NH₂(In), which leaves", "length_ang": 2.199, "bond_order": 0.45, "charge": -1.0, "hydrogen_bonds_accepted": 0}, {"atoms": "In6–O7", "group": "OH", "length_ang": 2.072, "bond_order": 0.58, "charge": -1.0, "hydrogen_bonds_accepted": 0, "angle_from_the_leaving_atom": 104}, {"atoms": "In6–O8", "group": "OH", "length_ang": 2.126, "bond_order": 0.43, "charge": -0.88, "hydrogen_bonds_accepted": 2, "angle_from_the_leaving_atom": 93}, {"atoms": "In6–F9", "group": "F", "length_ang": 2.102, "bond_order": 0.38, "charge": -0.67, "hydrogen_bonds_accepted": 1, "angle_from_the_leaving_atom": 89}, {"atoms": "In6–O10", "group": "OH(O)", "length_ang": 3.041, "bond_order": 0.07, "charge": -0.45, "hydrogen_bonds_accepted": 1, "angle_from_the_leaving_atom": 101}, {"atoms": "In6–O13", "group": "OH₂", "length_ang": 2.331, "bond_order": 0.25, "charge": -0.71, "hydrogen_bonds_accepted": 0, "angle_from_the_leaving_atom": 162}]}, {"point": "intermediate 1", "what": "an intermediate with the bond whole, and a new group other than water on the metal", "molecules": "In₂H₁₄NO₉F + H₂O", "free_energy_at_25_C_kJ_per_mol": {"ωB97M-V": -38.8, "PBE0-D3(BJ)": -28.8, "r²SCAN-D4": -57.6, "LC-ωPBE-D3(BJ)": -30.3, "ωB97M-V in C-PCM": -67.6}, "energy_without_thermal_terms_by_ωB97M-V_kJ_per_mol": -110.8, "centre": "In6", "centre's_charge": 1.56, "centre's_neighbours": [{"atoms": "In6–N5", "group": "NH₂(In), which leaves", "length_ang": 2.22, "bond_order": 0.41, "charge": -1.01, "hydrogen_bonds_accepted": 0}, {"atoms": "In6–O7", "group": "OH", "length_ang": 2.129, "bond_order": 0.46, "charge": -0.93, "hydrogen_bonds_accepted": 1, "angle_from_the_leaving_atom": 87}, {"atoms": "In6–O8", "group": "OH", "length_ang": 2.149, "bond_order": 0.41, "charge": -0.9, "hydrogen_bonds_accepted": 2, "angle_from_the_leaving_atom": 90}, {"atoms": "In6–F9", "group": "F", "length_ang": 2.087, "bond_order": 0.42, "charge": -0.73, "hydrogen_bonds_accepted": 0, "angle_from_the_leaving_atom": 170}, {"atoms": "In6–O10", "group": "OH(O)", "length_ang": 2.386, "bond_order": 0.23, "charge": -0.42, "hydrogen_bonds_accepted": 0, "angle_from_the_leaving_atom": 100}, {"atoms": "In6–O12", "group": "OH₂", "length_ang": 2.334, "bond_order": 0.24, "charge": -0.72, "hydrogen_bonds_accepted": 0, "angle_from_the_leaving_atom": 88}]}, {"point": "saddle 2", "what": "Between the two ends of its descents, In6–N5 breaks and H25 moves from O12 to N5.", "unstable_mode_per_cm": "146i", "that_mode_mostly_changes": ["N5–In6", "N5–H25"], "free_energy_at_25_C_kJ_per_mol": {"ωB97M-V": 27.5, "PBE0-D3(BJ)": 32.7, "r²SCAN-D4": 3.2, "LC-ωPBE-D3(BJ)": 38.1, "ωB97M-V in C-PCM": 4.3}, "energy_without_thermal_terms_by_ωB97M-V_kJ_per_mol": -47.8, "centre": "In6", "centre's_charge": 1.58, "centre's_neighbours": [{"atoms": "In6–N5", "group": "NH₂(In), which leaves", "length_ang": 2.995, "bond_order": 0.11, "charge": -1.02, "hydrogen_bonds_accepted": 1}, {"atoms": "In6–O7", "group": "OH", "length_ang": 2.092, "bond_order": 0.5, "charge": -0.91, "hydrogen_bonds_accepted": 1, "angle_from_the_leaving_atom": 80}, {"atoms": "In6–O8", "group": "OH", "length_ang": 2.107, "bond_order": 0.46, "charge": -0.9, "hydrogen_bonds_accepted": 2, "angle_from_the_leaving_atom": 78}, {"atoms": "In6–F9", "group": "F", "length_ang": 2.065, "bond_order": 0.45, "charge": -0.72, "hydrogen_bonds_accepted": 0, "angle_from_the_leaving_atom": 155}, {"atoms": "In6–O10", "group": "O(O)", "length_ang": 2.202, "bond_order": 0.37, "charge": -0.55, "hydrogen_bonds_accepted": 1, "angle_from_the_leaving_atom": 103}, {"atoms": "In6–O12", "group": "OH₂", "length_ang": 2.285, "bond_order": 0.26, "charge": -0.74, "hydrogen_bonds_accepted": 0, "angle_from_the_leaving_atom": 61}], "other_changing_bonds": [{"atoms": "N5–H25", "length_ang": 1.805, "bond_order": 0.1}]}, {"point": "the products' complex", "molecules": "InH₅O₅F⁻ + InH₉NO₄⁺ + H₂O", "free_energy_at_25_C_kJ_per_mol": {"ωB97M-V": -26.4, "PBE0-D3(BJ)": -22.1, "r²SCAN-D4": -49.4, "LC-ωPBE-D3(BJ)": -20.4, "ωB97M-V in C-PCM": -37.3}, "energy_without_thermal_terms_by_ωB97M-V_kJ_per_mol": -110.3, "centre": "In6", "centre's_charge": 1.6, "centre's_neighbours": [{"atoms": "In6–N5", "group": "NH₃(In), which leaves", "length_ang": 3.837, "bond_order": 0, "charge": -0.81, "hydrogen_bonds_accepted": 0}, {"atoms": "In6–O7", "group": "OH₂", "length_ang": 2.231, "bond_order": 0.31, "charge": -0.77, "hydrogen_bonds_accepted": 0}, {"atoms": "In6–O8", "group": "OH", "length_ang": 2.123, "bond_order": 0.45, "charge": -0.88, "hydrogen_bonds_accepted": 2}, {"atoms": "In6–F9", "group": "F", "length_ang": 2.047, "bond_order": 0.48, "charge": -0.71, "hydrogen_bonds_accepted": 0}, {"atoms": "In6–O10", "group": "O(O)", "length_ang": 2.164, "bond_order": 0.43, "charge": -0.6, "hydrogen_bonds_accepted": 1}, {"atoms": "In6–O13", "group": "OH", "length_ang": 2.128, "bond_order": 0.44, "charge": -0.89, "hydrogen_bonds_accepted": 2}]}], "barrier": {"at_25_C_kJ_per_mol": {"ωB97M-V": 69.7, "PBE0-D3(BJ)": 61.5, "r²SCAN-D4": 62.5, "LC-ωPBE-D3(BJ)": 69.4, "ωB97M-V in C-PCM": 71.9}, "range_over_the_methods_kJ_per_mol": 10.4, "that_range_as_percent_of_ωB97M-V's_barrier": 15, "by_ωB97M-V_it_runs": "from intermediate 2, a side well that is reached more easily than that top, to saddle 2", "its_parts_by_ωB97M-V_kJ_per_mol": {"energy_in_a_vacuum": 59.8, "the_continuum": 8.4, "zero_point_energy": -2.5, "thermal_enthalpy": -3.8, "minus_T_times_entropy": 7.9}, "the_same_rise_by_the_structures'_B3LYP-D4_kJ_per_mol": 63.4}, "rates": [{"celsius": 25, "barrier_by_ωB97M-V_kJ_per_mol": 69.7, "log10_of_the_rate_per_second_with_1_mol_per_L_of_etchant": {"ωB97M-V": 0.6, "PBE0-D3(BJ)": 2.0, "r²SCAN-D4": 1.8, "LC-ωPBE-D3(BJ)": 0.6, "ωB97M-V in C-PCM": 0.2}}, {"celsius": 80, "barrier_by_ωB97M-V_kJ_per_mol": 70.9, "log10_of_the_rate_per_second_with_1_mol_per_L_of_etchant": {"ωB97M-V": 2.4, "PBE0-D3(BJ)": 3.6, "r²SCAN-D4": 3.4, "LC-ωPBE-D3(BJ)": 2.4, "ωB97M-V in C-PCM": 2.1}}], "other_minima": [{"point": "intermediate 2", "what": "an intermediate with the bond whole, and a new group other than water on the metal", "molecules": "In₂H₁₄NO₉F + H₂O", "free_energy_at_25_C_kJ_per_mol": {"ωB97M-V": -42.1, "PBE0-D3(BJ)": -28.8, "r²SCAN-D4": -59.2, "LC-ωPBE-D3(BJ)": -31.3, "ωB97M-V in C-PCM": -63.8}, "energy_without_thermal_terms_by_ωB97M-V_kJ_per_mol": -115.9, "centre": "In6", "centre's_charge": 1.55, "centre's_neighbours": [{"atoms": "In6–N5", "group": "NH₂(In), which leaves", "length_ang": 2.217, "bond_order": 0.42, "charge": -1.01, "hydrogen_bonds_accepted": 0}, {"atoms": "In6–O7", "group": "OH₂", "length_ang": 2.267, "bond_order": 0.28, "charge": -0.76, "hydrogen_bonds_accepted": 0, "angle_from_the_leaving_atom": 101}, {"atoms": "In6–O8", "group": "OH", "length_ang": 2.117, "bond_order": 0.47, "charge": -0.93, "hydrogen_bonds_accepted": 1, "angle_from_the_leaving_atom": 89}, {"atoms": "In6–F9", "group": "F", "length_ang": 2.126, "bond_order": 0.37, "charge": -0.71, "hydrogen_bonds_accepted": 1, "angle_from_the_leaving_atom": 96}, {"atoms": "In6–O10", "group": "O(O)", "length_ang": 2.179, "bond_order": 0.4, "charge": -0.58, "hydrogen_bonds_accepted": 1, "angle_from_the_leaving_atom": 95}, {"atoms": "In6–O13", "group": "OH₂", "length_ang": 2.352, "bond_order": 0.24, "charge": -0.71, "hydrogen_bonds_accepted": 0, "angle_from_the_leaving_atom": 178}]}], "net_reaction": {"about": "That bond's reaction with the neutral reagent, between separate molecules in the continuum with no explicit water, each at 1 mol/L but for water, which is pure. The form of [OH][In]([OH])(<-[OH2])[NH][In]([OH])(<-[OH2])[F] that is used has NH₂(In)(In) and OH(In) in place of the named form's NH(In)(In) and OH₂(In), since none was found that is clearly lower by ωB97M-V. The form of [NH2][In]([OH])([OH])<-[OH2] that is used has NH₃(In) and OH(In) in place of the named form's NH₂(In) and OH₂(In), since none was found that is clearly lower by ωB97M-V. Against eight measured equilibria, ωB97M-V's net reactions are 28 kJ/mol (109%) too favourable for the four in which HF replaces a borate's OH, and 6 (47%) off on average for the rest.", "smiles": "OO + [OH][In]([OH])(<-[OH2])[NH][In]([OH])(<-[OH2])[F] >> O[O][In]([OH])(<-[OH2])[F] + [NH2][In]([OH])([OH])<-[OH2]", "free_energy_at_25_C_kJ_per_mol": {"ωB97M-V": 20.6, "PBE0-D3(BJ)": 26.6, "r²SCAN-D4": 17.1, "LC-ωPBE-D3(BJ)": 26.4, "CCSD(T)": 20.5, "ωB97M-V in C-PCM": 24.3}, "energy_without_thermal_terms_by_ωB97M-V_kJ_per_mol": 30.9}, "other_saddles_or_held_points": {"about": "These are the structures' own B3LYP-D4 energies, with no thermal terms, above the reactants' complex. None is on the paths above.", "list": [{"between": ["the reactants' complex", "intermediate 2"], "is_a_saddle": true, "energy_kJ_per_mol": 33.4, "changing_bonds_ang": ["O–H 1.19", "In–O 2.43", "O–H 1.23"]}, {"between": ["the products' complex", "intermediate 2"], "is_a_saddle": true, "energy_kJ_per_mol": 81.8, "changing_bonds_ang": ["N–In 2.94", "N–H 1.78"]}, {"between": ["the reactants' complex", "the products' complex"], "is_a_saddle": true, "energy_kJ_per_mol": 82.0, "changing_bonds_ang": ["N–In 2.82", "N–H 1.72", "In–O 2.47"]}]}, "starts_in_the_search": 10285, "series": ["M(OH)F(H₂O)–NHM(OH)₂(H₂O), in which what changes is the element M", "In(OH)F(H₂O)–NHIn(OH)₂(H₂O) with each etchant"], "structures_ang": {"the separate cluster": ["O -2.127 -0.376 -2.647", "In -0.504 0.228 -1.556", "O 1.014 1.348 -2.352", "O -1.374 1.549 -0.029", "N 0.334 -1.330 -0.322", "In 0.811 -0.813 1.726", "O -0.385 0.831 2.179", "O 2.775 -0.462 2.188", "F 0.061 -2.357 2.845", "H -2.226 0.202 -3.419", "H 0.667 1.909 -3.063", "H -2.342 1.480 0.020", "H -1.002 1.314 0.916", "H 1.187 -1.676 -0.775", "H -0.315 -2.125 -0.310", "H 3.305 -1.244 1.970", "H 0.121 1.525 2.629"], "the reactants' complex": ["O -2.511 1.065 0.407", "In -1.474 0.187 -1.266", "O -3.033 -0.047 -2.603", "O -0.069 1.765 -1.463", "N -0.445 -1.254 -0.006", "In 0.786 -0.411 1.580", "O 0.952 1.752 0.896", "O 1.771 0.005 3.354", "F 2.516 -0.785 0.379", "O 2.352 1.082 -2.235", "O 2.273 -0.355 -2.137", "O 0.701 -2.559 2.544", "O -0.235 -0.876 -3.001", "O -1.258 0.188 2.452", "H -3.451 0.832 0.393", "H -3.832 0.345 -2.222", "H -0.455 2.586 -1.803", "H 0.534 1.875 -0.026", "H 0.132 -1.879 -0.576", "H 0.464 2.340 1.494", "H -1.149 -1.852 0.436", "H 2.132 0.902 3.305", "H 1.414 1.376 -1.999", "H 2.379 -0.532 -1.150", "H 1.441 -2.729 3.151", "H 0.710 -3.296 1.912", "H 0.721 -0.753 -2.762", "H -0.351 -0.433 -3.856", "H -1.830 0.577 1.680", "H -1.185 0.883 3.124"], "saddle 1": ["O -2.209 1.417 3.144", "In -0.917 0.700 1.709", "O 0.879 1.683 1.308", "O -1.994 1.998 0.161", "N -1.302 -0.977 0.407", "In -0.305 -0.926 -1.552", "O -1.203 -2.460 -2.616", "O -1.105 0.983 -2.036", "F 1.402 -1.757 -0.649", "O 1.692 1.323 -1.104", "O 1.051 2.438 -1.765", "O 0.203 -0.620 3.240", "O 1.234 -0.465 -3.240", "O 2.155 -1.707 1.842", "H -1.923 1.106 4.015", "H 1.555 1.427 1.953", "H -1.751 2.935 0.215", "H -1.718 1.680 -0.764", "H -1.038 -1.840 0.889", "H -0.828 -2.508 -3.507", "H -1.599 0.972 -2.870", "H 1.826 0.175 -2.799", "H 1.407 1.445 -0.128", "H 0.166 2.021 -1.996", "H 0.943 -1.101 2.758", "H -0.362 -1.309 3.626", "H -2.312 -1.043 0.247", "H 1.792 -1.230 -3.458", "H 2.397 -2.615 2.077", "H 1.864 -1.746 0.891"], "intermediate 1": ["O 0.507 2.466 0.578", "In 0.014 0.884 1.867", "O -0.208 1.227 3.881", "O 2.254 0.407 1.960", "N -0.221 -0.979 0.814", "In 0.775 -1.049 -1.168", "O 2.633 -1.000 -0.130", "O -1.073 -0.521 -2.128", "F 1.678 -1.482 -2.999", "O 1.091 1.282 -1.568", "O 0.094 1.754 -2.505", "O 0.405 -3.354 -1.162", "O -2.206 1.412 1.585", "O -3.084 0.324 -0.652", "H -0.261 3.039 0.435", "H 0.629 1.038 4.332", "H 2.503 -0.123 1.106", "H 2.803 1.206 1.960", "H 0.165 -1.731 1.392", "H 3.364 -0.742 -0.710", "H -1.251 -1.049 -2.921", "H -2.567 1.011 0.734", "H 0.856 1.810 -0.694", "H -0.525 0.954 -2.514", "H 0.520 -3.784 -0.298", "H 1.005 -3.823 -1.766", "H -1.216 -1.190 0.706", "H -2.766 1.075 2.302", "H -2.341 -0.013 -1.241", "H -3.580 0.953 -1.198"], "saddle 2": ["O 0.571 2.156 0.583", "In 0.015 0.490 1.886", "O 0.117 1.156 3.827", "O 2.238 0.032 1.931", "N -0.326 -1.372 0.953", "In 1.052 -0.846 -1.654", "O 2.717 -0.924 -0.388", "O -0.967 -0.524 -2.164", "F 1.862 -1.370 -3.480", "O 1.161 1.352 -1.702", "O 0.077 1.899 -2.513", "O 0.529 -2.997 -1.084", "O -2.112 1.305 1.566", "O -2.994 0.282 -0.684", "H -0.148 2.798 0.479", "H -0.743 1.514 4.095", "H 2.496 -0.327 1.000", "H 2.794 0.811 2.092", "H -0.088 -2.065 1.671", "H 3.450 -0.447 -0.807", "H -1.235 -1.087 -2.905", "H -2.488 0.933 0.706", "H 0.834 1.833 -0.391", "H -0.547 1.125 -2.544", "H 0.175 -2.656 -0.212", "H 1.312 -3.531 -0.868", "H -1.337 -1.461 0.817", "H -2.722 1.028 2.268", "H -2.226 -0.034 -1.250", "H -3.468 0.927 -1.230"], "the products' complex": ["O -1.014 -2.103 0.422", "In -1.855 -0.225 0.799", "O -3.818 -0.298 1.399", "O -1.815 0.018 -1.455", "N -1.431 1.945 0.724", "In 1.847 0.293 -0.392", "O 1.354 -1.875 -0.564", "O 0.624 0.512 -2.114", "F 3.794 0.199 -1.017", "O 1.328 2.336 0.096", "O 1.793 2.698 1.436", "O -0.548 -0.242 2.656", "O 1.819 0.045 1.721", "O 0.925 -1.873 -3.296", "H -0.961 -2.605 1.249", "H -4.106 -1.222 1.455", "H -2.063 -0.800 -1.914", "H -2.032 2.416 0.043", "H -1.597 2.386 1.633", "H -0.856 0.228 -1.758", "H 0.418 -2.009 -0.163", "H 0.710 1.395 -2.503", "H -0.437 2.130 0.458", "H 1.261 -2.086 -1.525", "H 0.427 -0.149 2.343", "H -0.708 0.492 3.272", "H 2.493 -0.574 2.037", "H 0.834 -0.913 -3.054", "H 1.721 -1.925 -3.846", "H 1.891 1.807 1.858"], "intermediate 2": ["O -3.928 -0.552 1.483", "In -2.067 -0.018 0.796", "O -1.682 1.930 0.128", "O -2.665 -0.574 -1.358", "N -0.337 -1.274 0.564", "In 1.067 -0.577 -1.004", "O 0.545 1.628 -1.081", "O -0.391 -1.017 -2.474", "F 2.244 -2.346 -1.044", "O 2.571 0.140 0.400", "O 3.378 -0.973 0.905", "O -1.248 0.707 2.830", "O 2.527 0.090 -2.723", "O 1.349 1.097 2.532", "H -3.980 -0.390 2.438", "H -2.360 2.210 -0.505", "H -3.199 -1.382 -1.413", "H -1.801 -0.761 -1.884", "H -0.642 -2.220 0.316", "H 1.205 2.189 -0.643", "H -0.228 -0.535 -3.298", "H 2.711 -0.625 -3.356", "H -0.351 1.812 -0.605", "H 3.170 -1.685 0.253", "H -1.347 0.046 3.534", "H -0.257 0.863 2.736", "H 0.156 -1.362 1.456", "H 2.164 0.815 -3.258", "H 1.805 0.730 1.710", "H 1.591 2.034 2.563"]}, "run_times": ["search by a learned potential (OrbMol-v2) plus a model of solvation (30 atoms): 657 s on 32 vCPUs (AMD EPYC).", "convergence of saddles, with the descents to their ends, by B3LYP-D4 in C-PCM water, in PySCF, 9 runs (30 atoms): 431 to 1,912 s each on 16 vCPUs (AMD EPYC, Intel Xeon).", "relaxation of the lowest candidates by B3LYP-D4 in C-PCM water, in PySCF, 7 runs (30 atoms): 68 to 862 s each on 16 vCPUs (AMD EPYC, Intel Xeon).", "search by a learned potential (OrbMol-v2) plus a model of solvation, 10 runs (11 to 30 atoms): 42 to 2,299 s each on 16 vCPUs (AMD EPYC, Intel Xeon).", "vibrations by B3LYP-D4 in C-PCM water, in PySCF, 7 runs (30 atoms): 827 to 1,381 s each on 32 vCPUs (AMD EPYC, Intel Xeon).", "def2-TZVPD single points in PySCF, in four functionals in SMD water, and in ωB97M-V also in C-PCM and a vacuum, 11 runs (30 atoms): 824 to 1,358 s each on 8 vCPUs (AMD EPYC, Intel Xeon).", "relaxation of the lowest candidates by B3LYP-D4 in C-PCM water, in PySCF (17 atoms): 481 s on 8 vCPUs (AMD EPYC).", "vibrations by B3LYP-D4 in C-PCM water, in PySCF (17 atoms): 242 s on 16 vCPUs (AMD EPYC).", "relaxation of the lowest candidates by B3LYP-D4 in C-PCM water, in PySCF, 4 runs (4 to 13 atoms): 19 to 146 s each on 4 vCPUs (AMD EPYC).", "vibrations by B3LYP-D4 in C-PCM water, in PySCF, 4 runs (4 to 13 atoms): 13 to 184 s each on 4 vCPUs (AMD EPYC, Intel Xeon).", "search by a learned potential (OrbMol-v2) plus a model of solvation, 2 runs (4 to 10 atoms): 60 to 276 s each on 4 vCPUs (AMD EPYC).", "def2-TZVPD single points in PySCF, in four functionals in SMD water, and in ωB97M-V also in C-PCM and a vacuum, 5 runs (4 to 17 atoms): 22 to 519 s each on 4 vCPUs (AMD EPYC, Intel Xeon)."]}